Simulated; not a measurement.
{"formula": "FeAu2InO6", "space_group": "C2/c", "property": "relaxed structure and formation energy", "method": {"name": "r²SCAN+U (U = 2.5 eV on Fe)", "program": "our DFT code", "known_error": "On oxides and halides with a U in our tests, it missed measured formation enthalpies by 0.03 eV per atom and volumes by 1% on average. Its competing phases and elements may have used any of our builds. Put on one zero, their energies agreed within 0.13 meV per atom in nine of ten, but about one magnetic run in fifty ended in another state."}, "notes": ["The values with spin–orbit coupling rest on a further run, with no atom moved and the spins started along c. All the others leave it out. In our tests on six compounds, our DFT code and VASP differed by 0.01 eV per atom on average in the coupling's effect on the formation energy.", "The hull is built from a list of measured and predicted phases of these elements, in the same method. Most of those were relaxed by a learned potential and then loosely by DFT, which in a few left the potential's cell as it was.", "The energies of the metals with a U, and of O₂, F₂ and Cl₂, each have a shift that is fitted to measured formation enthalpies.", "A label such as O1 counts that element's sites, in the structure's order.", "Our list of phases has no other structure of this formula, so none was compared.", "In our tests on oxides, the gap in r²SCAN with a U missed measured ones by 0.5 eV on average, and was about as often too wide as too narrow.", "r²SCAN+U can choose the wrong magnetic order, or give one to a crystal that really has none."], "structure": {"cell": {"a": 12.034, "b": 7.229, "c": 5.815, "beta": 106.51}, "sites": [["Fe", "4e", 0, 0.1124, 0.25], ["Au", "8f", 0.2466, 0.3712, 0.2557], ["In", "4e", 0, 0.6308, 0.25], ["O", "8f", 0.0743, 0.3303, 0.131], ["O", "8f", 0.0858, 0.0784, 0.6153], ["O", "8f", 0.185, 0.3769, 0.7635]], "relaxed_in": "r²SCAN+U (U = 2.5 eV on Fe)", "before_relaxation": {"source": "a calculated one from the Alexandria database", "space_group": "C2/c", "cell": {"a": 11.938, "b": 7.346, "c": 6.022, "beta": 104.33}, "sites": [["Fe", "4e", 0, 0.1188, 0.25], ["Au", "8f", 0.2462, 0.3686, 0.2462], ["In", "4e", 0, 0.6654, 0.25], ["O", "8f", 0.0749, 0.3151, 0.1268], ["O", "8f", 0.0841, 0.0759, 0.6383], ["O", "8f", 0.1786, 0.3803, 0.7272]]}}, "values": {"formation_energy_eV_per_atom": -0.978, "energy_above_hull_meV_per_atom": 70, "band_gap_eV": 1.19, "gap_is_direct": true, "least_direct_gap_eV": 1.19, "density_g_per_cm3": 9.05, "volume_Å3_per_atom": 12.12, "magnetic_order": "antiferromagnetic", "kind_of_order_is_decided_in_this_method": true, "net_moment_μB_per_formula_unit": 0.0, "formation_energy_with_spin_orbit_eV_per_atom": -0.995, "band_gap_with_spin_orbit_eV": 1.16, "dimensions_of_bonding": 3, "is_polar": false, "nearest_neighbours_Å": {"Au–O": 1.97, "Fe–O": 2.01, "In–O": 2.16}, "neighbours": {"Fe": "6 O (2 at 2.01, 2 at 2.03 and 2 at 2.10 Å) [FeO₆ octahedron, angles 72 to 107°]", "Au": "5 O (4 at 1.97 to 2.02 and 1 at 2.75 Å) [AuO₄ square, angles 78 to 104°; 1 more O at 3.24 Å]", "In": "8 O (4 at 2.16 to 2.21 and 4 at 2.52 to 2.56 Å)", "O1": "1 Au at 2.02 Å, 1 Fe at 2.03 Å and 2 In at 2.16 and 2.52 Å", "O2": "1 Au at 1.98 Å, 2 Fe at 2.01 and 2.10 Å and 1 In at 2.56 Å", "O3": "3 Au (1 at 1.97, 1 at 1.99 and 1 at 2.75 Å) and 1 In at 2.21 Å"}, "shortest_distances_of_other_pairs_Å": {"Au–Au": 3.32, "Fe–Fe": 3.33, "Fe–In": 3.45, "In–In": 3.47, "Fe–Au": 3.5, "Au–In": 3.5}, "lowest_mixture_of_other_formulas": [{"formula": "Au3InO6", "space_group": "C2/m", "share_of_atoms": 0.667, "formation_energy_eV_per_atom": -0.691, "structure_is_from": "our own calculations"}, {"formula": "Fe2O3", "space_group": "R-3c", "share_of_atoms": 0.25, "formation_energy_eV_per_atom": -1.703, "structure_is_from": "the Materials Project"}, {"formula": "In2O3", "space_group": "Ia-3", "share_of_atoms": 0.083, "formation_energy_eV_per_atom": -1.94, "structure_is_from": "the Materials Project"}], "energy_above_that_mixture_meV_per_atom": 70}, "notes_on_the_results": {"notes": ["DFT reaches this structure both by itself and after a learned potential has taken the relaxation's first steps. No distortion of lower symmetry was looked for, except any that an order of spins or orbitals brings, so the crystal may be unstable against one.", "Through its 6 O, Fe shares edges with 2 Fe and 4 In, and corners with 6 Au. Through its 5 O, Au shares edges with 1 Au and 3 In, and corners with 3 Fe and 4 Au (Au–O–Au 93 to 132°). Through its 8 O, In shares edges with 4 Fe, 6 Au and 2 In.", "The formation energy is relative to Fe's fitted energy, fcc Au, tetragonal In and O₂'s fitted energy.", "Occupations of the d shells' natural orbitals, out of 1 for each spin, with U = 2.5 eV on Fe: Fe, majority 1.00 × 2, 0.99 × 3 and minority 0.28, 0.27, 0.10, 0.07, 0.05.", "The band gap is direct, at a point near k = (0, 0, 0.44). Here k is in the reciprocal axes of the conventional cell."]}, "run_times": {"relaxation_and_ground_state": ["The learned potential PET-OMat, first guess at the structure, which DFT may not use (20 atoms): 14 s on 4 vCPUs (AMD EPYC).", "Our DFT code, r²SCAN+U single point, 4 runs (20 atoms): from 18 s (80 k-points, light settings) to 41 s (48 k-points, spin-polarised) on 4 vCPUs (AMD EPYC), summing to 1.7 min.", "Our DFT code, r²SCAN+U single point, 17 runs (spin-polarised): from 9 s (20 atoms, 84 k-points, light settings) to 31 s (40 atoms, 40 k-points, light settings) on 16 vCPUs (AMD EPYC), summing to 5.9 min.", "Our DFT code, r²SCAN+U relaxation, 4 runs (20 atoms, spin-polarised): from 17 s (45 k-points, 7 steps) to 54 s (189 k-points, 8 steps) on 16 vCPUs (AMD EPYC), summing to 2.0 min.", "Our DFT code, r²SCAN+U search for the lowest filling of the orbitals (20 atoms, 12 k-points, spin-polarised, light settings): 42 s on 4 vCPUs (AMD EPYC).", "Our DFT code, r²SCAN+U single point with band energies, 4 runs (20 atoms, spin-polarised): from 12 s (30 k-points, bands at 13 k-points) to 39 s (150 k-points, bands at 84 k-points) on 16 vCPUs (AMD EPYC), summing to 1.9 min.", "Our DFT code, r²SCAN+U+SOC single point with band energies (20 atoms, 30 k-points, bands at 13 k-points): 32 s on 16 vCPUs (AMD EPYC).", "Together these used 2.9 vCPU-hours."]}}